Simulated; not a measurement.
{"formula": "RbNdW2O8", "space_group": "C2/c", "property": "band gap", "method": {"name": "HSE06, without phonons or spin–orbit coupling, but for the values that name the coupling", "program": "our DFT code"}, "notes": ["HSE06's band edges were sought on its k-mesh, at points where the ground state's bands lie at or near their edges, and where its own levels pointed to a narrower gap. So a place that symmetry doesn't fix is usually taken from those bands, and is only rough.", "Real 4f levels can lie within the gap, and absorb light below it.", "Coordinates of k are in the reciprocal axes of the conventional cell.", "The remaining notes are on the crystal's structure and ground state.", "Nd is calculated as trivalent, with its 4f electrons held in the core, so their moment and levels are left out. Its PAW file is pslibrary's, regenerated with an added f projector that was set by agreement with VASP.", "The ground state's values with spin–orbit coupling are our DFT code's without it, plus the changes that VASP finds in r²SCAN, since our DFT code can't add it with our PAW files that hold 4f electrons in the core."], "structure": {"cell": {"a": 10.822, "b": 10.681, "c": 7.685, "beta": 130.58}, "sites": [["Rb", "4e", 0, 0.1974, 0.25], ["Nd", "4e", 0, 0.7729, 0.25], ["W", "8f", 0.1921, 0.4992, 0.7325], ["O", "8f", 0.0249, 0.3947, 0.9757], ["O", "8f", 0.132, 0.0751, 0.6926], ["O", "8f", 0.1869, 0.4302, 0.4366], ["O", "8f", 0.2326, 0.1563, 0.137]], "relaxed_in": "r²SCAN", "starting_structure": "a calculated one from the Materials Project"}, "values": {"band_gap_eV": 5.3, "gap_type": "indirect, but nearly direct", "valence_top_at": "near k = (0.15, 0.29, −0.09)", "conduction_bottom_at": "near k = (0, 0.54, 0)", "least_direct_gap_eV": 5.31, "least_direct_gap_at": "near k = (0, 0.5, 0)", "band_gap_with_spin_orbit_eV": 5.25, "least_direct_gap_with_spin_orbit_eV": 5.26}, "ground_state": {"method": "r²SCAN", "program": "our DFT code", "energy_above_hull_meV_per_atom": 0, "band_gap_eV": 4.23, "band_gap_with_spin_orbit_eV": 4.18, "magnetic_order_without_4f_moments": "none"}, "notes_on_the_results": {"notes": ["At their nearest, the two edges' k-points lie 0.17 Å⁻¹ apart.", "The gap with spin–orbit coupling is HSE06's, less the 0.05 eV that the coupling takes from the gap in VASP's r²SCAN on this structure. That is only an estimate. The least direct gap with it is estimated in the same way. The coupling can't be added in our DFT code, since our PAW files with 4f electrons in the core are only scalar-relativistic."], "on_the_method": {"known_error": "In our tests on 35 oxides of early transition metals to which it gave over 4 eV, HSE06's gap was always wider than the measured one, mostly an edge of absorption, by 1.0 eV on average."}}, "run_times": {"this_property": ["Our DFT code, HSE06 single point with band energies (24 atoms, 16 k-points, bands at 5 k-points): 1.9 min on 16 vCPUs (AMD EPYC)."]}}